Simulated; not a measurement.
{"formula": "Cs4ZnBi2", "space_group": "C222_1", "property": "refractive index and optical absorption", "method": {"name": "r²SCAN+rVV10 by independent particles, moved to HSE06's gap, without excitons, local fields, phonons or spin–orbit coupling", "program": "dft", "known_error": "In our tests on 54 crystals with direct gaps over 1.2 eV, it missed the refractive index measured below the gap by 3% on average, while Abbe numbers were about a quarter too high, and absorption near the edge was often only half the measured."}, "notes": ["If p, d or f levels of Bi form a band edge, spin–orbit coupling mixes them, which can brighten a weak or forbidden transition, though not one that parity forbids, and can shrink the spread between polarisations.", "The onsets share the error of HSE06's gap. In our tests on 56 compounds of Tl, Pb or Bi, HSE06 without spin–orbit coupling missed the measured gap by 0.5 eV on average, and was usually too wide.", "The remaining notes are on the crystal's structure and ground state.", "Without spin–orbit coupling, the gap in r²SCAN+rVV10 of a compound of Pb, Bi or Po can be far wider than the real one, as it is in PbTe and Bi₂Te₃.", "With spin–orbit coupling a gap in r²SCAN+rVV10 is usually too narrow, so it needn't be nearer the real one than the gap without."], "caution": "Some of these results are doubtful; see the notes after them.", "values": {"refractive_index_at_long_wavelengths": 2.61, "electronic_permittivity": 6.82, "refractive_index_at_589_nm": 3.55, "refractive_index_at_589_nm_by_polarisation": {"along a": 3.03, "along b": 2.95, "along c": 4.46}, "birefringence_at_long_wavelengths": 0.57, "birefringence_at_589_nm": 1.509, "abbe_number": null, "onset_of_direct_absorption_at_1_per_μm_eV": 1.45, "onset_above_band_gap_eV": 0.52, "onset_of_direct_absorption_at_10_per_μm_eV": 2.05, "direct_absorption_at_589_nm_per_μm": 13, "efficiency_of_an_ideal_solar_cell_0.5_μm_thick_by_direct_absorption_percent": 17.9}, "structure": {"cell": {"a": 6.778, "b": 11.41, "c": 17.686}, "sites": [["Cs", "4a", 0.0991, 0, 0], ["Cs", "4b", 0, 0.0019, 0.25], ["Cs", "8c", 0.0888, 0.3337, 0.8921], ["Zn", "4b", 0, 0.3366, 0.25], ["Bi", "8c", 0.0954, 0.328, 0.1104]], "relaxed_in": "r²SCAN+rVV10", "starting_structure": "a calculated one, made by putting other elements into a structure from the Materials Project or the Crystallography Open Database and relaxing it with the learned potential PET-OMat"}, "ground_state": {"method": "r²SCAN+rVV10", "program": "dft", "energy_above_hull_meV_per_atom": 0, "magnetic_order": "none"}, "notes_on_the_results": {"notes": ["Every transition is moved up by 0.15 eV, which makes the least direct gap 1.33 eV, as in HSE06. The band gap in HSE06 is 0.93 eV, and without phonons nothing is absorbed between the two.", "The transition across r²SCAN+rVV10's least direct gap, at Γ, is forbidden or nearly so: its Kane energy 2|p|²/m is under 0.01 eV. The first transition at that point whose mean Kane energy is 1 eV or more lies 0.47 eV higher.", "Some polarisation reaches 1 per μm at 1.43 eV, and at 1.80 eV all of them do, a spread of 0.37 eV. By axis, it is first reached at 1.80 eV along a, 1.79 eV along b and 1.43 eV along c.", "Up to 8 eV, the mean ε₂, smoothed by 0.1 eV, has peaks of 9.5 at 3.3 eV and 4.3 at 5.3 eV.", "Light of 589 nm lies above the direct gap, so the index there is the real part of a complex one, which we haven't tested and which can change fast with the wavelength. The mean index doesn't rise from 656 nm to 486, where it is 3.24 and 3.09, so it has no Abbe number.", "Sunlight (AM1.5G) offers 51.7 mA/cm² above the band gap of 0.93 eV, of which a film 500 nm thick on a mirror, with no reflection at its front, absorbs 30.8 by direct transitions. With only the radiative loss of a perfect absorber with that gap, a film's efficiency would be 17.9%. With so indirect a gap a real film also absorbs with a phonon's help, as silicon does, and could be far more efficient.", "Spin–orbit coupling, which is left out, narrows the least direct gap by 0.44 eV, and may move the onsets by as much. A solar cell's efficiency could be far from this one.", "The remaining notes are on the crystal's structure and ground state.", "Learned potentials relaxed some other structures of this formula and put them higher, and DFT didn't calculate them, so one may still be lower."]}, "run_times": {"this_property": ["HSE06 single point with band energies (14 atoms, 16 k-points, bands at 5 k-points): 41 s on 32 vCPUs (Intel Xeon).", "r²SCAN+rVV10 single point with independent-particle optics (14 atoms, 42 k-points, 189 bands, k·p interpolation between the k-points): 4.6 min on 4 vCPUs (Intel Xeon).", "r²SCAN+rVV10 single point with independent-particle optics (14 atoms, 42 k-points, 1 k-point for the optics, 28 empty bands): 3.4 min on 4 vCPUs (Intel Xeon).", "Together these used 54 vCPU-minutes."]}}